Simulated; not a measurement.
{"formula": "K2Ni2USe4", "space_group": "P-1", "property": "orbital make-up of the electronic states", "method": {"name": "r²SCAN, with Löwdin's projections of the states", "program": "our DFT code", "known_error": "In our tests on 61 crystals, our DFT code and VASP agreed within 0.05 eV on a centre and 1 point on a share nine times in ten, but another choice of orbitals often changes a share by 10 to 60% of itself, and typically moves a centre by 0.1 eV, or by 0.3 for an early metal's d and 0.7 for a metal's p."}, "notes": ["Our DFT code projects the states on free atoms' orbitals, made orthogonal by Löwdin's method, and our own script averages over energy, so counts and shares are approximate.", "A shell's centre is the mean energy of the middle 80% of its filled states, over all its element's atoms, and its marks are the means around their 10% and 90% points. Its count includes its share of the bonds, so a formally empty shell has one too.", "Energies are from the Fermi level, and states are counted down to −12 eV, or −17 for K 3p, U 6d and Se 4p. A shell may have gaps between its marks, so its centre is a mean and needn't be a level. Weight in a distant band can pull a mark far out, and the centre too.", "In reality the 5f states of U are much changed by spin–orbit coupling and by correlation, which are left out, so their figures are only a rough guide.", "Densities of states are of both spins, and are converged to about 5%, except beside narrow peaks and in dips. Those at the Fermi level are averaged over about 0.1 eV, so beside a steep edge they take in its tail.", "The empty d shell of K isn't projected on, though those of Ca, Sr and Ba are. So the other atoms' figures take in part of that weight, and can read up to about a fifth higher than they would beside one of those three.", "The rest of the states lies in shells that aren't named, such as most elements' outer s, or in no orbital, as between the atoms. Most metals' empty p shells aren't projected on, so their neighbours' counts and shares take in part of that weight.", "The d shell of U is wide enough to take in part of the neighbours' states, so its weight in the filled states and at the Fermi level can be too high.", "These states are calculated without spin–orbit coupling, which would split Se 4p.", "The remaining notes are on the crystal's structure and ground state.", "A partly filled 5f shell has several states in r²SCAN, and a calculation can end in one that is up to 0.1 eV per atom above the lowest, with another gap and another ranking of the magnetic orders. In our tests, r²SCAN's volumes for metals with moments on uranium ran from 4% too small to 7% too large. An order of the 5f electrons can distort a crystal far more here than it really does: in our tests it strained a cubic one by 3.5%.", "DFT can miss strong correlation in the 5f bands of uranium, so the real states at the Fermi level may be quite different.", "r²SCAN can give a metal moments that are too large, or that the real one lacks, and can choose the wrong order."], "caution": "The crystal's structure or ground state is in some doubt; see the notes after the results.", "structure": {"cell": {"a": 4.021, "b": 7.655, "c": 7.924, "alpha": 109.25, "beta": 90.57, "gamma": 104.93}, "sites": [["K", "2i", 0.1377, 0.2675, 0.5592], ["Ni", "2i", 0.3442, 0.6207, 0.0079], ["U", "1a", 0, 0, 0], ["Se", "2i", 0.1832, 0.4037, 0.179], ["Se", "2i", 0.4761, 0.9467, 0.2332]], "relaxed_in": "r²SCAN", "starting_structure": "a calculated one from the Alexandria database"}, "values": {"filled_shells": {"K 3p": {"electrons_per_atom": 6.0, "centre_eV": -14.84, "lower_mark_eV": -15.0, "upper_mark_eV": -14.6}, "Ni 3d": {"electrons_per_atom": 8.8, "centre_eV": -1.87, "lower_mark_eV": -3.9, "upper_mark_eV": -0.6}, "U 6d": {"electrons_per_atom": 2.5, "centre_eV": null, "lower_mark_eV": null, "upper_mark_eV": -1.2}, "U 5f": {"electrons_per_atom": 3.0, "centre_eV": -0.82, "lower_mark_eV": -2.9, "upper_mark_eV": -0.2}, "Se 4p": {"electrons_per_atom": 4.7, "centre_eV": -3.47, "lower_mark_eV": -5.0, "upper_mark_eV": -1.4}}, "states_at_the_fermi_level_per_eV_per_atom": 0.26, "mean_states_per_eV_per_atom_in_ranges_from_the_fermi_level": {"−1.5 to 0 eV": 0.97, "−0.3 to 0 eV": 0.41, "0 to 0.3 eV": 0.24, "0 to 1.5 eV": 0.45}, "shares_at_the_fermi_level_percent": {"Ni 3d": 44, "U 5f": 38, "Se 4p": 9, "U 6d": 6, "the rest": 3}, "states_at_the_fermi_level_per_eV_per_atom_of_its_element": {"Ni 3d": 0.51, "U 6d": 0.13, "U 5f": 0.88, "Se 4p": 0.053}}, "ground_state": {"method": "r²SCAN", "program": "our DFT code", "energy_above_hull_meV_per_atom": 43, "magnetic_order": "ferrimagnetic"}, "notes_on_the_results": {"notes": ["Part of U 6d lies far down, among the s bands, which pull its lower mark down to −13.4 eV, and can pull its centre too, which comes out at −4.62 eV, so neither is given as a value.", "Within 1.5 eV of the Fermi level the density of states, per eV and atom and averaged over about 0.1 eV, is highest (1.59) at −1.20 eV. It stays above half of that from −1.63 to −0.78 eV, which reaches beyond those 1.5 eV. Within 1.5 eV of the Fermi level it is lowest (0.23) at +0.25 eV.", "The remaining notes are on the crystal's structure and ground state.", "The crystal's relaxation began in space group C2/m with 9 atoms in the primitive cell, and didn't keep that symmetry.", "The ground state's moments on uranium are the spins alone, without the orbital moments that spin–orbit coupling brings. The real moments on uranium, and their order, may be quite different, and in many such metals they vanish.", "Against the structure on which the magnetic orders were first compared, the lowest one's relaxation strains the crystal by up to 1.0% and shifts atoms by up to 0.14 Å."]}, "run_times": {"this_property": ["Our DFT code, r²SCAN single point with density of states, with its SCF unconverged (18 atoms, 5×5×5 k-mesh, 810-point k-mesh for the density of states, spin-polarised): 8.2 min on 16 vCPUs (Intel Xeon).", "Our DFT code, r²SCAN single point with density of states (18 atoms, 5×5×5 k-mesh, 810-point k-mesh for the density of states, spin-polarised): 19 min on 32 vCPUs (Intel Xeon).", "Together these used 12 vCPU-hours."]}}